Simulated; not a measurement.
{"formula": "ZnTe", "space_group": "F-43m", "property": "the optical frequencies, with the atoms that move in each", "method": {"name": "lattice dynamics at Γ, starting from the crystal as relaxed in r²SCAN", "program": "our DFT code", "run_in": "r²SCAN", "as_run": ["Our DFT code calculated the vibrations at Γ by perturbation theory in r²SCAN, for the relaxed crystal."], "in_general": "The harmonic frequencies at the zone centre of the primitive cell are calculated in the ground state's own method and magnetic order, for a metal or an insulator. They leave out the longitudinal shift, anharmonicity and the rest of the zone, so they can't show that a crystal is stable. Against 15 or more crystals' measurements, r²SCAN's and HSE06's highest frequency was typically 2 or 3% off, more if soft. Our DFT code gives the force constants, or VASP the forces on displaced atoms, from which our own scripts take them. The scripts impose the crystal's symmetry and the acoustic sum rule, and find the modes."}, "notes": ["Our DFT code calculated the vibrations at Γ by perturbation theory in r²SCAN, for the relaxed crystal."], "values": {"lowest_optical_vibration_at_Γ_in_cm⁻¹": 176, "highest_vibration_at_Γ_without_the_longitudinal_shift_in_cm⁻¹": 176}, "structure": {"cell": {"a": 6.116}, "sites": [["Zn", "4a", 0, 0, 0], ["Te", "4c", 0.25, 0.25, 0.25]], "relaxed_in": "r²SCAN", "starting_structure": "a measured one from the Crystallography Open Database"}, "notes_on_the_results": {"notes": ["Optical vibrations at Γ in cm⁻¹: 176 (×3). Its kinetic energy is 66% Zn and 34% Te. In a polar crystal these are the transverse frequencies.", "Each element's frequency in cm⁻¹, if one of its atoms moved in every primitive cell, all in step, with the other atoms held, as a root mean square over sites and directions: Zn 143 and Te 102. The root mean square of all the frequencies at Γ, with the three acoustic ones as zero, is 124 cm⁻¹."]}, "run_times": {"this_calculation": ["Our DFT code, r²SCAN DFPT Γ-point phonons with their ground state (2 atoms, 7×7×7 k-mesh): 33 s on 4 vCPUs (Intel Xeon)."]}}